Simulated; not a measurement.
{"formula": "YAcUO6", "space_group": "P-31c", "property": "electric field gradients and quadrupole couplings", "method": {"name": "r²SCAN", "program": "dft", "known_error": "In our tests on 74 crystals, 83 quadrupole couplings of various elements lay typically 10% from the measured ones, and within 25% four times in five, though small ones can be far off."}, "notes": ["The gradients are for atoms at rest. Vzz is the tensor's principal value of largest size. A coupling is the size of eQVzz/h, for the isotope's tabulated quadrupole moment Q (Stone, IAEA, INDC(NDS)-0833, 2021). The gradients are calculated with harder PAW data than usual, which can change the gradients at elements other than U by about a tenth.", "Spin–orbit coupling is left out, which can move the gradients at and beside U. In our tests it moved some heavy elements' by next to nothing, and Bi's in Bi₂Se₃ by over half.", "The remaining notes are on the crystal's structure and ground state.", "Where empty 5f levels set the gap, that in r²SCAN can be far narrower than a hybrid functional's, and we haven't tested it against measurement.", "With spin–orbit coupling a gap in r²SCAN is usually too narrow, so it needn't be nearer the real one than the gap without."], "structure": {"cell": {"a": 5.845, "c": 10.191}, "sites": [["Y", "2c", "1/3", "2/3", 0.25], ["Ac", "2b", 0, 0, 0], ["U", "2d", "2/3", "1/3", 0.25], ["O", "12i", 0.0221, 0.3725, 0.6416]], "relaxed_in": "r²SCAN", "starting_structure": "a calculated one from the Alexandria database"}, "values": {"sites": {"Y": {"Vzz_1e21_V_per_m2": 7.81, "asymmetry": 0.0}, "Ac": {"Vzz_1e21_V_per_m2": 6.5, "asymmetry": 0.0}, "U": {"Vzz_1e21_V_per_m2": 35.7, "asymmetry": 0.0, "Vzz_axis": "along c"}, "O": {"Vzz_1e21_V_per_m2": 1.2, "asymmetry": 0.35, "isotope": "17O", "quadrupole_coupling_size_MHz": 0.744, "highest_NQR_line_MHz": 0.218}}}, "ground_state": {"method": "r²SCAN", "program": "dft", "energy_above_hull_meV_per_atom": 61, "magnetic_order": "none"}, "run_times": {"this_property": ["r²SCAN single point with electric field gradients (18 atoms, 196 k-points, 800 eV cutoff): 4.1 min on 4 vCPUs (Intel Xeon)."]}}